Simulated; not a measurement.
{"formula": "Sc2Pt3Al", "space_group": "R-3m", "property": "optical response and colour of a metal", "method": {"name": "r²SCAN", "program": "dft", "known_error": "In our tests on 21 metals, its reflectance near 633 nm missed the measured one by 4 percentage points in the median, but by 19 to 28 in copper, TiN and AuAl₂, and in an earlier test by 38 in VN."}, "notes": ["The spectrum is that of independent particles, without local fields or spin–orbit coupling. The free electrons' damping isn't calculated, but taken as 0.1 eV. The transitions between bands are smeared by 0.1 eV, and their lifetimes, which would smooth peaks and dips, are left out.", "A reflectance is a flat surface's at normal incidence, and the colour is that of its mirror reflection in daylight. They and ε are means over polarisations. The film is free-standing and has that mean ε, and the sunlight is AM1.5G. The sphere is far smaller than the wavelength, and a value for a range is a mean over photon energy. The dip is the lowest clear local minimum from 390 to 750 nm, and its place is only rough.", "The lowest plasmon is taken as the first energy at which ε₁ rises through zero with an ε₂ under 2, or under 5 if that zero is sharp. The strongest peak of energy loss can lie far higher. Over 8 eV ε₁ often grazes zero, so the plasmon can be many eV wide, and another zero could have counted. Its energy hasn't been tested against measurement."], "structure": {"cell": {"a": 5.404, "c": 12.025}, "sites": [["Sc", "6c", 0, 0, 0.3722], ["Pt", "9d", 0.5, 0, 0.5], ["Al", "3a", 0, 0, 0]], "relaxed_in": "r²SCAN", "starting_structure": "a calculated one from the Alexandria database"}, "values": {"unscreened_plasma_energy_of_free_electrons_eV": 4.52, "least_unscreened_plasma_energy_over_polarisations_eV": 3.31, "polarisation_of_plasmon_and_onset": "along c", "lowest_plasmon_eV": 16.84, "interband_onset_eV": null, "reflectance_percent": {"450 nm": 53, "550 nm": 48, "633 nm": 51, "650 nm": 53}, "permittivity_at_633_nm": {"ε1": 2.8, "ε2": 15}, "dip_in_reflectance": {"wavelength_nm": 570, "reflectance_percent": 48}, "interband_ε2": {"0.5 eV": 33, "0.75 eV": 37, "1 eV": 36, "1.25 eV": 30, "1.5 eV": 20, "2 eV": 15, "3 eV": 16, "5 eV": 6.3}, "colour_CIELAB": {"L*": 75, "a*": 3, "b*": -4, "C*": 5}, "sunlight_absorbed_by_an_opaque_piece_percent": 41, "daylight_through_a_10_nm_film_percent": 25, "width_of_hyperbolic_range_eV": 0.0, "absorption_of_a_small_sphere_in_water_um2_per_um3": {"400 to 700 nm": 15, "700 to 1350 nm": 4.6}, "mean_interband_ε2_from_800_to_2500_nm": 32}, "ground_state": {"method": "r²SCAN", "program": "dft", "energy_above_hull_meV_per_atom": 62, "magnetic_order": "none"}, "notes_on_the_results": {"notes": ["The free electrons' plasma energy is 4.52 eV (3.3 across c and 6.3 along c). The plasmon is given for light polarised along c, where the crystal conducts best. That polarisation's ε₁ first rises through zero at 2.21 eV, but with an ε₂ of 9.1 that is too damped to count as a plasmon. The lowest zero that is sharp, or has little loss, is the plasmon at 16.84 eV.", "Up to 8 eV, the mean ε₂ of the transitions between bands has local peaks of 38 at 0.8 eV and 20 at 2.7 eV. For light polarised along c, the ε₂ of the transitions between bands is already over 1 at 0.3 eV, the lowest energy that is looked at, so no onset is given. A clear window, in which it stays under 1 just above the plasmon, is looked for only where the plasmon lies under 5 eV.", "At 633 nm, by axis, ε is 6.5 + 20i across c and −4.6 + 7.3i along c. Depending on the polarisation, it reflects 49% across c and 55% along c, a contrast of 5 points by the unrounded values.", "The absorption of a small sphere of it in water has no strong, clear peak between 0.5 and 5 eV, but rises to 74 μm² per μm³ by 5 eV. The sphere's plasmon needs ε₁ near −3.5 and a small ε₂.", "From 2.72 eV to 4.64 eV, ε₁ is negative for one polarisation and positive for another, and that is the widest of several such stretches. But to count as hyperbolic it has to be larger in size than ε₂ in both, and no such range is 0.05 eV wide. Within that stretch it comes nearest at 3.52 eV, where ε is −5.3 + 9.9i across c and 3.5 + 9.7i along c."]}, "run_times": {"this_property": ["r²SCAN single point with independent-particle optics (6 atoms, 676 k-points, 338-point k-mesh for the optics, 97 bands, k·p interpolation between the k-points): 48 s on 4 vCPUs (AMD EPYC)."]}}